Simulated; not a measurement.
{"formula": "BaVS3", "space_group": "Cmc2_1", "property": "electric field gradients and quadrupole couplings", "method": {"name": "r²SCAN", "program": "dft", "known_error": "In our tests on 74 crystals, none a known magnet or with a U, 83 quadrupole couplings lay typically 10% from the measured ones, but small ones can be far off, and in four salts with nearly degenerate d orbitals Fe's Mössbauer splittings were mostly 1.6 to 3 times too large."}, "notes": ["The gradients are for atoms at rest. Vzz is the tensor's principal value of largest size. A coupling is the size of eQVzz/h, for the isotope's tabulated quadrupole moment Q (Stone, IAEA, INDC(NDS)-0833, 2021). A site's number counts its element's sites in the structure's order.", "The gradients are those of the magnetic state, whose order, uneven filling of the orbitals or slight distortion can give a site a gradient or an asymmetry that the structure's symmetry forbids. Where it makes a site's atoms differ, the largest is given. An NQR line leaves out the hyperfine field of that order, which would split it.", "The remaining notes are on the crystal's structure and ground state.", "r²SCAN can choose the wrong magnetic order, or give one to a crystal that really has none."], "caution": "Some of these results are doubtful; see the notes after them.", "values": {"sites": {"Ba": {"Vzz_1e21_V_per_m2": 4.14, "asymmetry": 0.93, "isotope": "137Ba", "quadrupole_coupling_size_MHz": 23.6, "highest_NQR_line_MHz": 13.4}, "V": {"Vzz_1e21_V_per_m2": 9.0, "asymmetry": 0.06, "Vzz_axis": "towards a neighbouring S", "isotope": "51V", "quadrupole_coupling_size_MHz": 11.3, "highest_NQR_line_MHz": 2.42}, "S1": {"Vzz_1e21_V_per_m2": -1.1, "asymmetry": 0.32, "isotope": "33S", "quadrupole_coupling_size_MHz": 1.85, "highest_NQR_line_MHz": 0.939}, "S2": {"Vzz_1e21_V_per_m2": -3.93, "asymmetry": 0.14, "isotope": "33S", "quadrupole_coupling_size_MHz": 6.6, "highest_NQR_line_MHz": 3.31}}}, "structure": {"cell": {"a": 6.793, "b": 11.897, "c": 5.775}, "sites": [["Ba", "4a", 0, 0.165, 0], ["V", "4a", 0, 0.4596, 0.2996], ["S", "4a", 0, 0.3042, 0.4875], ["S", "8b", 0.2332, 0.4353, 1.0017]], "relaxed_in": "r²SCAN", "starting_structure": "a measured one from the Crystallography Open Database"}, "ground_state": {"method": "r²SCAN", "program": "dft", "energy_above_hull_meV_per_atom": 15, "magnetic_order": "antiferromagnetic", "kind_of_order_is_decided_in_this_method": false}, "notes_on_the_results": {"notes": ["By Löwdin's projections, V's d orbitals hold 3.70 electrons, and dxy + dx²−y² − (dxz + dyz)/2 − dz² is +0.41, with z along the axis of Vzz. These counts move charge from anions to cations, so they compare only between sites with like neighbours, and to about 0.03 electron. A positive imbalance makes Vzz more positive, but uneven p orbitals, which aren't counted, often outweigh it.", "Where the asymmetry is near 1, Vzz's sign and axis say little.", "The remaining notes are on the crystal's structure and ground state.", "Its volume ends 7% larger than in the measured structure from which it began, which is beyond the usual error.", "The magnetic order is undecided, since the lowest states are too close to rank with confidence.", "The gap depends on the order: in r²SCAN and on the same k-points, another state, with a net moment of 1.0 μB per formula unit, has a gap that is 0.05 eV narrower.", "Without a U, the gap in r²SCAN of a compound with moments on an open d shell can be several times too narrow."]}, "run_times": {"this_property": ["r²SCAN single point with electric field gradients (20 atoms, 126 k-points, spin-polarised): 44 s on 16 vCPUs (Intel Xeon).", "r²SCAN single point (20 atoms, 126 k-points, spin-polarised): 26 s on 16 vCPUs (AMD EPYC).", "Together these used 19 vCPU-minutes."]}}